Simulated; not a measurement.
{"formula": "TlI", "space_group": "Fm-3m", "property": "refractive index and optical absorption", "method": {"name": "r²SCAN with spin–orbit coupling, by independent particles, with the shift that would give HSE06's gap without the coupling, and without excitons, local fields or phonons", "program": "dft", "known_error": "In our tests it missed 15 measured gaps of compounds of Tl, Pb or Bi by 0.4 eV on average, mostly too low, and eight refractive indices were 4% too high."}, "notes": ["Each transition is smeared by 0.1 eV, which limits how well an onset is placed.", "In our tests on five halides of Tl or Pb, HSE06's gap with the coupling was 0.4 to 1.0 eV narrower than the measured one.", "The remaining notes are on the crystal's structure and ground state.", "A real form can lie above another if it is made at high pressure or temperature. DFT can also misrank two forms, as r²SCAN puts rutile above anatase, and hcp Co above bcc.", "Without spin–orbit coupling, the gap in r²SCAN+rVV10 of a halide of Tl or Pb is typically about 10% too narrow.", "With spin–orbit coupling a gap in r²SCAN+rVV10 is usually too narrow, so it needn't be nearer the real one than the gap without."], "caution": "Some of these results are doubtful; see the notes after them.", "structure": {"cell": {"a": 6.953}, "sites": [["Tl", "4a", 0, 0, 0], ["I", "4b", 0.5, 0.5, 0.5]], "relaxed_in": "r²SCAN+rVV10", "starting_structure": "a calculated one from the Materials Project"}, "values": {"refractive_index_at_long_wavelengths": 2.48, "electronic_permittivity": 6.16, "refractive_index_at_589_nm": 2.82, "abbe_number": null, "onset_of_direct_absorption_at_1_per_μm_eV": 2.23, "onset_above_band_gap_eV": 0.02, "onset_of_direct_absorption_at_10_per_μm_eV": 2.92, "direct_absorption_at_589_nm_per_μm": 0, "efficiency_of_an_ideal_solar_cell_0.5_μm_thick_by_direct_absorption_percent": 17.3}, "measured": ["Measured on TlI (Cmcm): electronic permittivity 7.7 (square of refractive index, labelled sodium D line).", "Measured on TlI (Cmcm): refractive index 2.85 (at 546 nm, 298 K).", "Measured on TlI (Cmcm): refractive index 2.78 (at 589 nm, 298 K)."], "ground_state": {"method": "r²SCAN+rVV10", "program": "dft", "energy_above_hull_meV_per_atom": 20, "magnetic_order": "none"}, "notes_on_the_results": {"notes": ["Every transition is moved up by 0.26 eV, which without the coupling would make the least direct gap 2.59 eV, as in HSE06. The coupling narrows r²SCAN's least direct gap by 0.37 eV, to 1.96 eV, which the shift makes 2.21 eV. It narrows r²SCAN's band gap by 0.37 eV, and the same change turns the 2.59 eV in HSE06 into 2.21 eV.", "Up to 9 eV, the mean ε₂, smoothed by 0.1 eV, has peaks of 13 at 4.3 eV and 4.7 at 8.2 eV.", "The index rises by 0.3023 from 656 to 486 nm, for an Abbe number of 6.0, which doesn't count, since the crystal absorbs at or near those wavelengths.", "Sunlight (AM1.5G) offers 10.4 mA/cm² above the band gap of 2.21 eV, of which a film 500 nm thick on a mirror, with no reflection at its front, absorbs 9.8. With only the radiative loss of a perfect absorber with that gap, a film's efficiency would be 17.3%.", "Without the coupling, by the same functional and shift, absorption would reach 1 per μm at 2.70 eV, which is 0.11 eV above its band gap of 2.59 eV; the index at 589 nm would be 2.59; a film's efficiency would be 8.5%.", "The remaining notes are on the crystal's structure and ground state.", "The crystal lies 20 meV per atom above another structure of this formula, a measured one (COD 9008981) in space group Cmcm."]}, "run_times": {"this_property": ["r²SCAN single point, 2 runs (2 atoms): 4 s (5×5×5 k-mesh) and 5 s (432 k-points) on 4 vCPUs (AMD EPYC).", "r²SCAN single point with band energies, 2 runs (2 atoms, 5×5×5 k-mesh): 5 s (bands at 48 k-points) and 5 s (bands at 12 k-points) on 4 vCPUs (AMD EPYC).", "HSE06 single point with band energies (2 atoms, 5×5×5 k-mesh, bands at 1 k-point): 8 s on 16 vCPUs (AMD EPYC).", "r²SCAN+SOC single point with band energies (2 atoms, 5×5×5 k-mesh, with a search for the band edges over many further k-points): 6 s on 4 vCPUs (AMD EPYC).", "r²SCAN+SOC single point with independent-particle optics (2 atoms, 6×6×6 k-mesh, 36×36×36 k-mesh for the optics, 60 bands): 69 s on 16 vCPUs (AMD EPYC).", "r²SCAN single point with independent-particle optics, 2 runs (2 atoms, 6×6×6 k-mesh, 30 bands): 13 s (k·p interpolation between the k-points) and 55 s (36×36×36 k-mesh for the optics) on 4 vCPUs (AMD EPYC).", "Together these used 27 vCPU-minutes."]}}